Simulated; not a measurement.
{"formula": "Sr2GaGe", "space_group": "P2_1/m", "property": "orbital make-up of the electronic states", "method": {"name": "r²SCAN, with Löwdin's projections of the states", "program": "our DFT code", "known_error": "In our tests on 61 crystals, our DFT code and VASP agreed within 0.05 eV on a centre and 1 point on a share nine times in ten, but another choice of orbitals often changes a share by 10 to 60% of itself, and typically moves a centre by 0.1 eV, or by 0.3 for an early metal's d and 0.7 for a metal's p."}, "notes": ["Our DFT code projects the states on free atoms' orbitals, made orthogonal by Löwdin's method, and our own script averages over energy, so counts and shares are approximate.", "A shell's centre is the mean energy of the middle 80% of its filled states, over all its element's atoms, and its marks are the means around their 10% and 90% points. Its count includes its share of the bonds, so a formally empty shell has one too.", "Energies are from the Fermi level, and states are counted down to −17 eV. A shell may have gaps between its marks, so its centre is a mean and needn't be a level. Weight in a distant band can pull a mark far out, and the centre too.", "Densities of states are of both spins, and are converged to about 5%, except beside narrow peaks and in dips. Those at the Fermi level are averaged over about 0.1 eV, so beside a steep edge they take in its tail.", "The rest of the states lies in shells that aren't named, such as most elements' outer s, or in no orbital, as between the atoms. Most metals' empty p shells aren't projected on, so their neighbours' counts and shares take in part of that weight.", "The empty d shell of Sr is projected on for the shares, and not for the counts.", "The d shell of Sr is wide enough to take in part of the neighbours' states, so its weight at the Fermi level can be too high."], "structure": {"cell": {"a": 6.348, "b": 4.274, "c": 9.238, "beta": 107.62}, "sites": [["Sr", "2e", 0.2062, 0.25, 0.4289], ["Sr", "2e", 0.7119, 0.25, 0.9319], ["Ga", "2e", 0.65, 0.25, 0.2824], ["Ge", "2e", 0.1532, 0.25, 0.783]], "relaxed_in": "r²SCAN", "starting_structure": "a calculated one from the Alexandria database"}, "values": {"filled_shells": {"Ga 4s": {"electrons_per_atom": 1.4, "centre_eV": -5.66, "lower_mark_eV": -8.8, "upper_mark_eV": -2.6}, "Ga 4p": {"electrons_per_atom": 2.8, "centre_eV": -1.4, "lower_mark_eV": -5.6, "upper_mark_eV": -0.1}, "Ge 4s": {"electrons_per_atom": 1.5, "centre_eV": -7.92, "lower_mark_eV": -9.0, "upper_mark_eV": -4.4}, "Ge 4p": {"electrons_per_atom": 3.6, "centre_eV": -1.7, "lower_mark_eV": -4.6, "upper_mark_eV": -0.6}}, "states_at_the_fermi_level_per_eV_per_atom": 0.51, "mean_states_per_eV_per_atom_in_ranges_from_the_fermi_level": {"−1.5 to 0 eV": 0.69, "−0.3 to 0 eV": 0.81, "0 to 0.3 eV": 0.31, "0 to 1.5 eV": 0.45}, "shares_at_the_fermi_level_percent": {"Sr 4d": 44, "Ga 4p": 38, "Ge 4p": 13, "the rest": 4}, "states_at_the_fermi_level_per_eV_per_atom_of_its_element": {"Sr 4d": 0.45, "Ga 4s": 0.01, "Ga 4p": 0.77, "Ge 4s": 0.006, "Ge 4p": 0.27}}, "ground_state": {"method": "r²SCAN", "program": "our DFT code", "energy_above_hull_meV_per_atom": 26, "magnetic_order": "none"}, "notes_on_the_results": {"notes": ["Within 1.5 eV of the Fermi level the density of states, per eV and atom and averaged over about 0.1 eV, is highest (0.96) at −1.00 eV. It stays above half of that from −2.43 to −0.53 eV, which reaches beyond those 1.5 eV. Within 1.5 eV of the Fermi level it is lowest (0.22) at +0.35 eV.", "The remaining notes are on the crystal's structure and ground state.", "Another structure of this formula, one built by analogy with a form of Sr₂GaSi, in space group Amm2, lies 11 meV per atom below the crystal."]}, "run_times": {"this_property": ["Our DFT code, r²SCAN single point with density of states, 2 runs (8 atoms, 192 k-points, 1,320-point k-mesh for the density of states): 23 to 35 s each on 16 vCPUs.", "Of these, the runs added for the analysis of the shells (methods run: r²SCAN) used 9.3 vCPU-minutes.", "Of these, the runs added for the analysis of the Fermi level (methods run: r²SCAN) used 6.1 vCPU-minutes.", "A calculation may also rest on runs that weren't added for it."]}}